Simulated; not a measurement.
{"formula": "C18H16BNO4", "space_group": "Cc", "property": "refractive index and optical absorption", "method": {"name": "r²SCAN+rVV10 by independent particles, moved to HSE06's gap, without excitons, local fields, phonons or spin–orbit coupling", "program": "dft", "known_error": "In our tests on three crystals of molecules or rare-gas atoms the refractive index was 6 to 9% too high, partly because their relaxed cells are denser than the measured ones."}, "notes": ["Local fields, which are strong in a molecule or a molecular ion, would lower the index most along its bonds, and can halve the birefringence, though they hardly changed a carbonate's.", "The onsets rest on HSE06's gap, which is too narrow in such crystals, and leave out excitons, which lower a real edge and so take back much of that error, or reverse it. In our two tests, that gap lay 0.3 and 0.4 eV above the measured edge of absorption.", "The remaining notes are on the crystal's structure and ground state.", "In a crystal of molecules, the gap in r²SCAN+rVV10 was typically 35 to 45% narrower than by G₀W₀ in our tests."], "structure": {"cell": {"a": 7.165, "b": 17.036, "c": 12.165, "beta": 90.68}, "sites": [["C", "4a", 0, 0.009, 0], ["C", "4a", 0.0455, 0.0385, 0.4099], ["C", "4a", 0.1343, 0.2695, 0.8108], ["C", "4a", 0.1556, 0.3749, 0.35], ["C", "4a", 0.137, 0.0377, 0.0711], ["C", "4a", 0.1641, 0.2944, 0.3537], ["C", "4a", 0.1638, 0.1897, 0.8005], ["C", "4a", 0.1989, 0.4127, 0.2519], ["C", "4a", 0.1925, 0.3226, 0.7301], ["C", "4a", 0.2319, 0.0556, 0.3954], ["C", "4a", 0.2462, 0.3689, 0.1604], ["C", "4a", 0.2518, 0.2877, 0.1669], ["C", "4a", 0.2521, 0.1636, 0.7051], ["C", "4a", 0.2836, 0.2973, 0.6372], ["C", "4a", 0.2977, 0.2355, 0.0737], ["C", "4a", 0.3111, 0.2162, 0.6253], ["C", "4a", 0.3264, 0.0207, 0.055], ["C", "4a", 0.3705, 0.0264, 0.4667], ["H", "4a", 0.1156, 0.4078, 0.4219], ["H", "4a", 0.098, 0.0726, 0.1416], ["H", "4a", 0.1389, 0.2599, 0.4267], ["H", "4a", 0.1159, 0.1485, 0.8621], ["H", "4a", 0.1949, 0.4762, 0.2473], ["H", "4a", 0.2258, 0.1937, 0.2725], ["H", "4a", 0.1716, 0.2059, 0.0439], ["H", "4a", 0.2787, 0.3967, 0.0831], ["H", "4a", 0.2736, 0.1013, 0.6931], ["H", "4a", 0.3533, 0.2697, 0.0062], ["H", "4a", 0.3283, 0.3386, 0.5748], ["H", "4a", 0.3811, 0.1947, 0.5528], ["H", "4a", 0.3543, 0.478, 0.5147], ["H", "4a", 0.433, 0.0418, 0.1118], ["H", "4a", 0.3978, 0.1904, 0.0986], ["H", "4a", 0.4382, 0.4387, 0.8549], ["B", "4a", 0.5133, 0.1109, 0.3508], ["O", "4a", 0.042, 0.4481, 0.9365], ["O", "4a", 0.0426, 0.3077, 0.8911], ["O", "4a", 0.1373, 0.3966, 0.7558], ["O", "4a", 0.3106, 0.1014, 0.317], ["N", "4a", 0.2105, 0.2538, 0.2636]], "relaxed_in": "r²SCAN+rVV10", "starting_structure": "a measured one from the Crystallography Open Database"}, "values": {"refractive_index_at_long_wavelengths": 1.76, "electronic_permittivity": 3.11, "refractive_index_at_589_nm": 1.81, "refractive_index_at_589_nm_by_polarisation": {"at 31° from a": 1.67, "along b": 1.85, "at 30° from c": 1.91}, "birefringence_at_long_wavelengths": 0.215, "birefringence_at_589_nm": 0.241, "abbe_number": 20, "onset_of_direct_absorption_at_1_per_μm_eV": 3.16, "onset_above_band_gap_eV": 0.01, "onset_of_direct_absorption_at_10_per_μm_eV": 4.14, "direct_absorption_at_589_nm_per_μm": 0, "efficiency_of_an_ideal_solar_cell_0.5_μm_thick_by_direct_absorption_percent": 1.1}, "ground_state": {"method": "r²SCAN+rVV10", "program": "dft", "energy_above_hull_meV_per_atom": 188, "magnetic_order": "none"}, "notes_on_the_results": {"notes": ["Every transition is moved up by 0.84 eV, which makes the least direct gap 3.16 eV, as in HSE06. That is also its band gap, to within 0.02 eV.", "The transition across r²SCAN+rVV10's least direct gap, at Γ, is forbidden or nearly so: its Kane energy 2|p|²/m is under 0.01 eV. The first transition at that point whose mean Kane energy is 1 eV or more lies 1.96 eV higher.", "The polarisations' onsets lie close together: their spread, from where one reaches 1 per μm to where all do, is 0.02 eV.", "Up to 10 eV, the mean ε₂, smoothed by 0.1 eV, has 6 peaks, of which the lowest in energy and the most prominent are 0.77 at 4.1 eV, 4.3 at 5.1 eV, 4.2 at 5.5 eV and 6.0 at 6.3 eV.", "Sunlight (AM1.5G) offers 1.2 mA/cm² above the band gap of 3.15 eV, of which a film 500 nm thick on a mirror, with no reflection at its front, absorbs 0.4. With only the radiative loss of a perfect absorber with that gap, a film's efficiency would be 1.1%.", "The remaining notes are on the crystal's structure and ground state.", "Its volume ends 6% smaller than in the measured structure from which it began. The calculation leaves out thermal and zero-point expansion."]}, "run_times": {"this_property": ["HSE06 single point with band energies (80 atoms, 20 k-points, bands at 6 k-points): 1.9 min on 32 vCPUs (Intel Xeon).", "r²SCAN+rVV10 single point with independent-particle optics (80 atoms, 24 k-points, 12-point k-mesh for the optics, 305 bands, k·p interpolation between the k-points): 76 s on 16 vCPUs (Intel Xeon).", "r²SCAN+rVV10 single point with independent-particle optics (80 atoms, 24 k-points, 1 k-point for the optics, 102 empty bands): 66 s on 16 vCPUs (Intel Xeon).", "Together these used 98 vCPU-minutes."]}}